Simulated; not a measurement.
{"formula": "ScHf3Co4", "space_group": "Pmmm", "property": "magnetocrystalline anisotropy and orbital moments", "method": {"name": "r²SCAN with spin–orbit coupling, in the projected form, by second variation, summed by tetrahedra", "program": "dft", "known_error": "On 20 ferromagnetic metals in our tests, given their measured structures and orders, it had the measured easy direction for 16 and the anisotropy constant within a factor of two for 10, but another order can reverse its sign. r²SCAN has no unique form for spins that can tilt. On 60 random magnets with small cells, in the DFT code but with smearing, older PAW data and coarser k-meshes, the spin–orbit part in its multicollinear form, which we trust less, differed from the projected form's by a median of 21%, and had the other sign for 6. In the projected form, second variation came within 10% of self-consistent runs for 56 of the 58 of those that had both."}, "notes": ["With so heavy an element, second variation can be a third off a self-consistent result.", "The anisotropy is for 0 K, and includes the dipolar energy. We haven't tested the orbital moments against measurements.", "An element's sites are numbered as they come in the structure.", "The remaining notes are on the crystal's structure and ground state.", "r²SCAN can give a metal moments that are too large, or that the real one lacks, and can choose the wrong order."], "caution": "Some of these results are doubtful; see the notes after them.", "values": {"anisotropy_constant_MJ_per_m3": 0.07, "anisotropy_energy_meV_per_magnetic_atom": 0.014, "easy_axis": "c", "hard_axis": "b", "direction_is_clear_of_the_k_point_error": false, "spin_magnetisation_T": 0.29, "orbital_moments_μB": {"spins along c": {"Sc": -0.009, "Hf1": -0.02, "Hf2": -0.016, "Co1": 0.043, "Co2": 0.063, "Co3": 0.063}, "spins along a": {"Sc": -0.015, "Hf1": -0.017, "Hf2": -0.01, "Co1": 0.055, "Co2": 0.063, "Co3": 0.058}}}, "structure": {"cell": {"a": 3.158, "b": 4.473, "c": 8.955}, "sites": [["Sc", "1a", 0, 0, 0], ["Hf", "1c", 0, 0, 0.5], ["Hf", "2r", 0, 0.5, 0.2468], ["Co", "1f", 0.5, 0.5, 0], ["Co", "1h", 0.5, 0.5, 0.5], ["Co", "2s", 0.5, 0, 0.2562]], "relaxed_in": "r²SCAN", "starting_structure": "a calculated one from the Alexandria database"}, "ground_state": {"method": "r²SCAN", "program": "dft", "energy_above_hull_meV_per_atom": 0, "magnetic_order": "ferromagnetic"}, "notes_on_the_results": {"notes": ["Spin–orbit coupling is added to the collinear state by second variation. In r²SCAN the spin moments within atomic spheres are Sc −0.26, Hf1 −0.22, Hf2 −0.22, Co1 1.34, Co2 1.39, Co3 1.35 μB.", "The easiest direction comes out as c. Spins along a cost 0.0138 meV per magnetic atom more, and along b, the hardest, 0.1529. The barrier between the first two is K = 0.070 MJ/m³, to within about 0.087 from the k-points and how they are summed. K is too near its error, so which direction is easier isn't settled.", "In meV per magnetic atom, the energy along a less that along c is made of +0.0199 from spin–orbit coupling in second variation with smearing, −0.0062 from removing the smearing and +0.0000 from the dipolar fields between the atoms (without a sample's shape). Half the change in each element's spin–orbit energy is Sc −0.0008, Hf +0.0077, Co +0.0010. That splits what two elements cause together equally between them, and would add up to the first part if second order were exact. Here the shares add up to +0.0079, which is far from it, so they are at best a rough guide to which element causes the anisotropy.", "Orbital moments are means over a site's atoms, projected on orthogonalised (Löwdin) atomic orbitals, in second variation, and positive where parallel to the atom's spin.", "The anisotropy field 2|K|/M would be 0.61 T and the hardness 1.03, but no field, magnetic hardness or energy product is given as a value, since K's sign isn't settled.", "The dipolar part is summed over the spin density of the run without spin–orbit coupling. It leaves out each atom's field on itself, taking an atom to be all the points that lie nearest to it.", "In its projected form, r²SCAN sees the spin density only along the direction that is being tested, so a tilt of the spins away from that direction has no exchange field.", "The finest k-mesh has 13,230 points. The directions' energies are summed on it by tetrahedra, which have no smearing but converge more slowly with the k-mesh. The density, the spin and orbital moments and the elements' shares have a Gaussian smearing of 0.1 eV. The PAW data and the cutoff, of 561 eV, are the defaults of the DFT code."]}, "run_times": {"this_property": ["r²SCAN single point (8 atoms, 490 k-points, spin-polarised): 50 s on 8 vCPUs (Intel Xeon).", "NumPy and SciPy, dipolar sum over the spin density: 4 s on 8 vCPUs (Intel Xeon).", "r²SCAN single point with force-theorem magnetic anisotropy, continued from the converged state, 2 runs (8 atoms, 490 k-points, spin-polarised): 6.3 min (3,920-point k-mesh for the non-self-consistent bands) and 12 min (13,230-point k-mesh for the non-self-consistent bands) on 8 vCPUs (Intel Xeon).", "Together these used 2.6 vCPU-hours."]}}